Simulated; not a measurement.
{"formula": "Lu5GaS9", "space_group": "P-1", "property": "Bader charges", "method": {"name": "r²SCAN, with Bader's analysis of the density", "program": "our DFT code", "known_error": "In our tests on over 100 crystals, our DFT code's and VASP's mean charges of an element differed by 0.01 e in the median, and by about 0.3 e at most, in perchlorates, where our DFT code's match a calculation with all the electrons."}, "notes": ["Sites are numbered by element in the order of the structure's list, and are given only where an element's atoms differ by 0.05 e or more.", "A Bader charge is not an oxidation state: in a salt it's usually smaller, and in an alloy it also counts how the atoms share the space.", "Our own script averages the atoms' charges, and gives any maximum of the density on a bond between two like atoms of a non-metal or metalloid to those atoms.", "The remaining notes are on the crystal's structure and ground state.", "The gap in r²SCAN is typically 20 to 30% too narrow, by our tests."], "values": {"mean_charges_e": {"Lu": 2.0, "Ga": 1.36, "S": -1.26}, "charges_of_unlike_sites_e": {"S1": -1.33, "S2": -1.33, "S3": -1.33, "S4": -1.15, "S5": -1.34, "S6": -1.02, "S7": -1.23, "S8": -1.33, "S9": -1.33}, "mean_basin_volumes_Å3": {"Lu": 13.7, "Ga": 13.0, "S": 30.7}}, "structure": {"cell": {"a": 7.745, "b": 10.045, "c": 10.147, "alpha": 106.29, "beta": 100.27, "gamma": 101.86}, "sites": [["Lu", "2i", 0.0358, 0.1891, 0.4565], ["Lu", "2i", 0.1375, 0.8537, 0.2227], ["Lu", "2i", 0.2486, 0.4896, 0.0101], ["Lu", "2i", 0.3097, 0.8218, 0.8782], ["Lu", "2i", 0.361, 0.1575, 0.7668], ["Ga", "2i", 0.3772, 0.5978, 0.4747], ["S", "2i", 0.0484, 0.6678, 0.9572], ["S", "2i", 0.0869, 0.9819, 0.8147], ["S", "2i", 0.1396, 0.3217, 0.7359], ["S", "2i", 0.1884, 0.6634, 0.6097], ["S", "2i", 0.2324, 0.0038, 0.4942], ["S", "2i", 0.3258, 0.3508, 0.3996], ["S", "2i", 0.3493, 0.6766, 0.2794], ["S", "2i", 0.418, 0.9923, 0.1545], ["S", "2i", 0.4801, 0.3338, 0.0393]], "relaxed_in": "r²SCAN", "starting_structure": "a measured one from the Crystallography Open Database"}, "ground_state": {"method": "r²SCAN", "program": "our DFT code", "energy_above_hull_meV_per_atom": 0, "magnetic_order": "none"}, "run_times": {"this_property": ["Our DFT code, r²SCAN single point with Bader charges (30 atoms, 60 k-points): 51 s on 16 vCPUs (AMD EPYC)."]}}